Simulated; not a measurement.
{"formula": "La4RuPt", "space_group": "C2/c", "property": "plasma frequency and Fermi velocity", "method": {"name": "r²SCAN", "program": "The DFT code and BoltzTraP2 26.3.1", "known_error": "In our tests on 28 metals, its plasma frequencies missed the measured ones by 13% in the median and were mostly too high, most of all in the magnets Fe and FeSn, at 1.7 and 2.6 times the measured."}, "notes": ["BoltzTraP2 interpolated the bands from 3274 irreducible k-points. The sums over the Fermi surface are at 300 K, without spin–orbit coupling. The plasma frequency is Drude's, unscreened. All electrons are taken to have one mean free path λ, which isn't calculated. Correlations that make electrons heavier are left out."], "caution": "The crystal's structure or ground state is in some doubt; see the notes after the results.", "values": {"plasma_frequency_eV": 2.89, "rms_fermi_velocity_1e5_m_per_s": 3.3, "resistivity_times_mean_free_path_1e-16_ohm_m2": 20.5, "lowest_plasma_frequency_eV": 2.18, "highest_plasma_frequency_eV": 3.26, "resistivity_times_mean_free_path_along_best_axis_1e-16_ohm_m2": 17.0, "resistivity_times_mean_free_path_along_worst_axis_1e-16_ohm_m2": 31.8}, "structure": {"cell": {"a": 8.694, "b": 15.562, "c": 7.13, "beta": 127.06}, "sites": [["La", "8f", 0.2209, 0.199, 0.2265], ["La", "8f", 0.2492, 0.0497, 0.7418], ["Ru", "4e", 0, 0.0935, 0.25], ["Pt", "4e", 0, 0.5861, 0.25]], "relaxed_in": "r²SCAN", "starting_structure": "a calculated one from the Alexandria database"}, "ground_state": {"method": "r²SCAN", "program": "dft", "energy_above_hull_meV_per_atom": 41, "magnetic_order": "none"}, "notes_on_the_results": {"notes": ["The plasma frequency is 3.26 eV at 15° from the normal to the bc plane, 3.12 at 15° from c and 2.18 along b, with a root mean square of 2.89. On their own k-mesh, these sums have 0.94 states per eV and atom at the Fermi level.", "The resistivity times λ is 17.0 × 10⁻¹⁶ Ω m² at 14° from the normal to the bc plane, 17.9 at 14° from c and 31.8 along b, with a harmonic mean of 20.5.", "The remaining notes are on the crystal's structure and ground state.", "Started from a learned potential's guess instead, DFT relaxes the crystal into another form, with space group Fddd and 30.59 Å³ per atom, which is 20 meV per atom lower, and which the energy above the hull doesn't count."]}, "run_times": {"this_property": ["r²SCAN single point with band energies, 12 runs (12 atoms, 128 k-points): from 26 s (bands at 320 k-points) to 2.3 min (bands at 1,091 k-points) on 16 vCPUs, summing to 13 min.", "BoltzTraP2, band interpolation and Boltzmann transport, 4 runs (12 atoms, 9 bands): from 2 s (64 irreducible k-points) to 11 s (1,243 irreducible k-points) on 4 vCPUs (AMD EPYC), summing to 20 s.", "BoltzTraP2, band interpolation and Boltzmann transport (12 atoms, 9 bands, 3,274 irreducible k-points): 28 s on 32 vCPUs (AMD EPYC).", "Together these used 3.7 vCPU-hours."]}}